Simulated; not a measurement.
{"formula": "Ru2PdGa4", "space_group": "I4/mmm", "property": "electric field gradients and quadrupole couplings", "method": {"name": "r²SCAN", "program": "our DFT code", "known_error": "In our tests on 74 crystals, 83 quadrupole couplings of various elements lay typically 10% from the measured ones, and within 25% four times in five, though small ones can be far off."}, "notes": ["The gradients are for atoms at rest. Vzz is the tensor's principal value of largest size. A coupling is the size of eQVzz/h, for the isotope's tabulated quadrupole moment Q (Stone, IAEA, INDC(NDS)-0833, 2021).", "The gradient at Pd is what is left of large parts that cancel. In our repeats of gradients over 0.3 × 10²¹ V/m² that passed our other checks, our DFT code's and VASP's sizes differed by over a quarter at 3 of 36 sites of Pd and 12 of 55 of Pt."], "caution": "Some of these results are doubtful; see the notes after them.", "values": {"sites": {"Ru": {"Vzz_1e21_V_per_m2": 4.6, "asymmetry": 0.65, "isotope": "101Ru", "quadrupole_coupling_size_MHz": 51.2, "highest_NQR_line_MHz": 14.4}, "Pd": {"Vzz_1e21_V_per_m2": 10.8, "asymmetry": 0.0, "isotope": "105Pd", "quadrupole_coupling_size_MHz": 172, "highest_NQR_line_MHz": 51.7}, "Ga": {"Vzz_1e21_V_per_m2": 10.4, "asymmetry": 0.53, "Vzz_axis": "at 53° to its shortest bond (to Pd)", "isotope": "69Ga", "quadrupole_coupling_size_MHz": 42.9, "highest_NQR_line_MHz": 22.4}}}, "structure": {"cell": {"a": 5.98, "c": 5.924}, "sites": [["Ru", "4c", 0, 0.5, 0], ["Pd", "2a", 0, 0, 0], ["Ga", "8f", 0.25, 0.25, 0.25]], "relaxed_in": "r²SCAN", "starting_structure": "a calculated one from the Alexandria database"}, "ground_state": {"method": "r²SCAN", "program": "our DFT code", "energy_above_hull_meV_per_atom": 85, "magnetic_order": "none"}, "notes_on_the_results": {"notes": ["By Löwdin's projections, Ga's p orbital along the axis of Vzz holds 0.58 electrons, and the two across it 0.75 each on average. These counts move charge from anions to cations, so they compare only between sites with like neighbours, and to about 0.03 electron. In our tests an imbalance of under 0.2 electron followed the gradient poorly.", "At Ru and Pd, a coarser mesh of k-points may change the gradient by up to a quarter, or by 0.04 × 10²¹ V/m² where it is small."]}, "run_times": {"this_property": ["Our DFT code, r²SCAN single point with electric field gradients (7 atoms, 16×16×16 k-mesh): 11 s on 16 vCPUs (Intel Xeon).", "Our DFT code, r²SCAN single point with electric field gradients (7 atoms, 1,944 k-points): 31 s on 4 vCPUs (Intel Xeon).", "Our DFT code, r²SCAN single point (7 atoms, 864 k-points): 23 s on 4 vCPUs (Intel Xeon).", "Together these used 6.5 vCPU-minutes."]}}